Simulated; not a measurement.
{"formula": "CsLuCuSe3", "space_group": "P2_1/m", "property": "electric field gradients and quadrupole couplings", "method": {"name": "r²SCAN+rVV10", "program": "dft", "known_error": "In our tests on 74 crystals, 83 quadrupole couplings of various elements lay typically 10% from the measured ones, and within 25% four times in five, though small ones can be far off."}, "notes": ["The gradients are for atoms at rest. Vzz is the tensor's principal value of largest size. A coupling is the size of eQVzz/h, for the isotope's tabulated quadrupole moment Q (Stone, IAEA, INDC(NDS)-0833, 2021). A site's number counts its element's sites in the structure's order.", "Spin–orbit coupling is left out, which can move the gradients at and beside Lu. In our tests it moved some heavy elements' by next to nothing, and Bi's in Bi₂Se₃ by over half."], "caution": "Some of these results are doubtful; see the notes after them.", "structure": {"cell": {"a": 9.538, "b": 3.994, "c": 9.893, "beta": 113.21}, "sites": [["Cs", "2e", 0.2211, 0.25, 0.2538], ["Lu", "2e", 0.6755, 0.25, 0.1371], ["Cu", "2e", 0.0805, 0.25, 0.6081], ["Se", "2e", 0.122, 0.25, 0.8644], ["Se", "2e", 0.517, 0.25, 0.8353], ["Se", "2e", 0.8124, 0.25, 0.4505]], "relaxed_in": "r²SCAN+rVV10", "starting_structure": "a calculated one from the Open Quantum Materials Database"}, "values": {"sites": {"Cs": {"Vzz_1e21_V_per_m2": -7.53, "asymmetry": 0.74, "isotope": "133Cs", "quadrupole_coupling_size_MHz": 0.624, "highest_NQR_line_MHz": 0.126}, "Lu": {"Vzz_1e21_V_per_m2": 4.42, "asymmetry": 0.08, "isotope": "175Lu", "quadrupole_coupling_size_MHz": 373, "highest_NQR_line_MHz": 79.9}, "Cu": {"Vzz_1e21_V_per_m2": -5.22, "asymmetry": 0.41, "Vzz_axis": "towards a neighbouring Se", "isotope": "63Cu", "quadrupole_coupling_size_MHz": 27.8, "highest_NQR_line_MHz": 14.3}, "Se1": {"Vzz_1e21_V_per_m2": 9.6, "asymmetry": 0.34}, "Se2": {"Vzz_1e21_V_per_m2": -3.69, "asymmetry": 0.4}, "Se3": {"Vzz_1e21_V_per_m2": -16.6, "asymmetry": 0.02}}}, "ground_state": {"method": "r²SCAN+rVV10", "program": "dft", "energy_above_hull_meV_per_atom": 36, "magnetic_order": "none"}, "notes_on_the_results": {"notes": ["By Löwdin's projections, Cu's d orbitals hold 9.65 electrons, and dxy + dx²−y² − (dxz + dyz)/2 − dz² is −0.07, with z along the axis of Vzz. These counts move charge from anions to cations, so they compare only between sites with like neighbours, and to about 0.03 electron. A positive imbalance makes Vzz more positive, but uneven p orbitals, which aren't counted, often outweigh it.", "At Cs, Lu, Se1, Se2 and Se3, a coarser mesh of k-points may change the gradient by up to a quarter, or by 0.04 × 10²¹ V/m² where it is small."]}, "run_times": {"this_property": ["r²SCAN+rVV10 single point with electric field gradients, 2 runs (12 atoms): 57 s (270 k-points) and 67 s (528 k-points) on 16 vCPUs (Intel Xeon).", "r²SCAN+rVV10 single point (12 atoms, 270 k-points): 36 s on 16 vCPUs (Intel Xeon).", "Together these used 43 vCPU-minutes."]}}